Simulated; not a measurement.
{"formula": "GaTiF5", "space_group": "C2/c", "property": "phonon spectrum", "method": {"name": "harmonic phonons by finite displacements in r²SCAN+U", "program": "Our DFT code for the forces and phonopy 4.13 for the dynamical matrices, with our own scripts for the force constants, their interpolation and the sums", "known_error": "In our tests of r²SCAN, 11 of 136 crystals with a measured structure had an imaginary mode, and in 7 crystals whose lowest mode was at 20i to 73i cm⁻¹, VASP's lay within 9 cm⁻¹ of it. Those tests had phonopy's usual interpolation, and not this one, which hasn't been tested against measurement. It's least sure for the softest sound waves, which it can make too stiff or too soft, above all in layers, chains or molecules."}, "notes": ["The force constants are from frozen waves at 6 distinct wavevectors, on a superlattice that is at least 10 Å across.", "The LO–TO splitting is from Born charges and ε∞ found by perturbation theory in our DFT code with r²SCAN+U.", "The optical frequencies at Γ are without the shift of the longitudinal modes.", "The zone's boundary is listed only where a wave doubles the cell.", "A negative frequency is an imaginary one.", "Wavevectors q are in the reciprocal axes of the conventional cell.", "The remaining notes are on the crystal's structure and ground state.", "In our tests on five chlorides and bromides, the gap in r²SCAN with a U was up to 1.5 eV too narrow. We have tested no fluoride, whose gap may be several eV too narrow."], "caution": "Some of these results are doubtful; see the notes after them.", "values": {"has_imaginary_modes": true, "most_imaginary_frequency_cm-1": -49, "most_imaginary_at": "Γ", "highest_frequency_cm-1": 735, "optical_frequencies_at_gamma_cm-1": [-49, -12, 54, 64, 71, 74, 82, 84, 88, 90, 109, 119, 132, 141, 154, 168, 168, 181, 183, 209, 232, 253, 273, 285, 289, 292, 300, 309, 427, 447, 456, 468, 491, 518, 558, 593, 598, 603, 628], "highest_longitudinal_frequency_at_gamma_cm-1": 735, "frequencies_at_zone_boundary_cm-1": {"q = (1, 0, 0)": [-47, -47, 34, 34, 40, 42, 47, 75, 77, 80, 95, 101, 103, 116, 118, 125, 135, 153, 164, 164, 180, 184, 213, 244, 264, 269, 276, 284, 294, 308, 312, 427, 443, 456, 479, 518, 531, 556, 599, 626, 627, 636], "q = (1/2, 1/2, 1/2)": [-19, 24, 31, 41, 46, 55, 67, 67, 69, 79, 101, 103, 105, 107, 124, 126, 141, 141, 165, 174, 217, 220, 236, 237, 277, 278, 284, 285, 287, 292, 355, 357, 447, 450, 481, 490, 536, 552, 623, 624, 633, 661], "q = (0, 0, 1/2)": [20, 20, 36, 36, 59, 59, 63, 63, 80, 80, 99, 99, 106, 106, 127, 127, 152, 152, 176, 176, 215, 215, 235, 235, 281, 281, 288, 288, 292, 292, 362, 362, 456, 456, 491, 491, 562, 562, 603, 603, 635, 635], "q = (1/2, 1/2, 0)": [20, 27, 33, 46, 51, 56, 57, 60, 77, 83, 85, 92, 107, 107, 118, 129, 142, 155, 156, 165, 181, 182, 207, 247, 259, 277, 281, 288, 290, 299, 315, 427, 449, 456, 471, 495, 516, 561, 599, 600, 628, 717], "q = (1, 0, 1/2)": [33, 33, 50, 50, 54, 54, 61, 61, 95, 95, 104, 104, 105, 105, 111, 111, 144, 144, 160, 160, 217, 217, 240, 240, 279, 279, 284, 284, 290, 290, 357, 357, 451, 451, 489, 489, 548, 548, 619, 619, 634, 634]}, "dispersion_cm-1": {"(ζ, 0, 0)": {"ζ = 0": [-49, 0, 0, 0, 33, 54, 71, 74, 82, 84, 88, 90, 109, 118, 124, 132, 141, 154, 168, 168, 181, 186, 209, 239, 253, 273, 287, 289, 292, 300, 309, 427, 447, 456, 468, 491, 518, 558, 598, 603, 628, 737], "ζ = 1/2*": [12, 13, 24, 32, 49, 50, 63, 72, 82, 89, 94, 96, 104, 106, 115, 125, 130, 153, 161, 167, 174, 187, 208, 246, 257, 276, 284, 289, 290, 303, 308, 427, 441, 460, 478, 489, 522, 561, 594, 611, 630, 706], "ζ = 1": [-47, -47, 34, 34, 40, 42, 47, 75, 77, 80, 95, 101, 103, 116, 118, 125, 135, 153, 164, 164, 180, 184, 213, 244, 264, 269, 276, 284, 294, 308, 312, 427, 443, 456, 479, 518, 531, 556, 599, 626, 627, 636]}, "(0, ζ, 0)": {"ζ = 0": [-49, -12, 0, 0, 0, 54, 64, 71, 74, 82, 84, 88, 109, 119, 132, 134, 147, 154, 168, 179, 181, 183, 210, 232, 263, 273, 285, 289, 292, 300, 309, 427, 447, 468, 469, 491, 518, 593, 598, 603, 628, 697], "ζ = 1/2*": [-53, -6, 26, 39, 42, 50, 54, 69, 75, 83, 87, 100, 111, 118, 124, 128, 140, 151, 164, 167, 183, 183, 212, 240, 258, 273, 281, 285, 291, 302, 315, 428, 447, 460, 477, 482, 522, 599, 608, 615, 628, 659], "ζ = 1": [-47, -47, 34, 34, 40, 42, 47, 75, 77, 80, 95, 101, 103, 116, 118, 125, 135, 153, 164, 164, 180, 184, 213, 244, 264, 269, 276, 284, 294, 308, 312, 427, 443, 456, 479, 518, 531, 556, 599, 626, 627, 636]}, "(0, 0, ζ)": {"ζ = 0": [-49, 0, 0, 0, 42, 54, 66, 71, 74, 83, 84, 90, 90, 109, 132, 141, 154, 168, 168, 181, 182, 209, 232, 253, 266, 273, 289, 289, 292, 300, 309, 447, 456, 468, 478, 491, 558, 576, 598, 603, 623, 628], "ζ = 1/4*": [-36, 17, 24, 41, 52, 55, 66, 68, 74, 88, 91, 91, 100, 106, 134, 135, 145, 158, 170, 178, 202, 212, 232, 246, 274, 277, 288, 291, 292, 297, 318, 420, 454, 462, 484, 493, 559, 570, 601, 603, 628, 633], "ζ = 1/2": [20, 20, 36, 36, 59, 59, 63, 63, 80, 80, 99, 99, 106, 106, 127, 127, 152, 152, 176, 176, 215, 215, 235, 235, 281, 281, 288, 288, 292, 292, 362, 362, 456, 456, 491, 491, 562, 562, 603, 603, 635, 635]}}, "density_of_states": {"bin_width_cm-1": 40, "percent_of_modes": [6, 13, 14, 8, 6, 6, 6, 11, 1, 1, 2, 6, 3, 3, 2, 7, 1, 1, 0], "percent_imaginary": 1.9}, "mean_frequency_cm-1": null, "zero_point_energy_meV_per_atom": null, "vibrational_entropy_J_per_K_mol_atoms": null, "isochoric_heat_capacity_J_per_K_mol_atoms": null}, "structure": {"cell": {"a": 7.821, "b": 7.557, "c": 7.439, "beta": 98.62}, "sites": [["Ga", "4e", 0, 0.4596, 0.25], ["Ti", "4a", 0, 0, 0], ["F", "4e", 0, 0.9194, 0.25], ["F", "8f", 0.0673, 0.2244, 0.0878], ["F", "8f", 0.2276, 0.063, 0.514]], "relaxed_in": "r²SCAN+U (U = 1.4 eV on Ti)", "starting_structure": "a calculated one from the Alexandria database"}, "ground_state": {"method": "r²SCAN+U", "program": "our DFT code", "energy_above_hull_meV_per_atom": 169, "magnetic_order": "none"}, "notes_on_the_results": {"notes": ["For the interpolation, each force constant, apart from the dipoles' part, which is summed by Ewald's method, is shared among its pair's periodic images, with weights that fall as the seventh power of their distance, and the shares are then adjusted to meet Born and Huang's conditions of rotational invariance and zero stress. That leaves the modes at the superlattice's own wavevectors as they were calculated.", "There are imaginary modes at 3 of the 6 wavevectors that were calculated. The lowest calculated mode is 49i cm⁻¹ at Γ. It has 95% of its kinetic energy on F. F moves furthest. So the crystal would distort at 0 K, unless zero-point motion prevents it. Heat can make such a structure stable, which harmonic phonons can't show.", "The sums over the modes don't count as values, since they need every mode to be real. With every imaginary mode, which is 1.9% of all, taken as a real one of the same size, the sums over the zone give a mean frequency of 252 cm⁻¹, a zero-point energy of 46.8 meV per atom, and at 298 K an entropy of 31.4 and a heat capacity of 21.2 J/(K·mol of atoms).", "The dispersion's lines are in the reciprocal axes of the conventional cell, and run from Γ up to the wave that doubles the primitive cell. A point with * is interpolated, which is least sure for the lowest branches, and can make a real mode imaginary, or an imaginary one real. At ζ = 0 the longitudinal modes have their shift for that direction. A mode with * that lies below the lowest calculated one may be the interpolation's own error.", "The remaining notes are on the crystal's structure and ground state.", "The crystal's relaxation moved far from the starting structure."]}, "run_times": {"this_property": ["Our DFT code, r²SCAN+U single point (14 atoms, 128 k-points): 17 s on 4 vCPUs (AMD EPYC).", "Our DFT code, r²SCAN+U single point, 107 runs: from 7 s (14 atoms, 128 k-points) to 29 s (28 atoms, 64 k-points) on 16 vCPUs, summing to 33 min.", "Our DFT code, r²SCAN+U DFPT permittivity and Born charges with their ground state (14 atoms, 75 k-points, further k-points of its own for the field's response): 59 s on 16 vCPUs (AMD EPYC).", "phonopy, phonon spectrum and thermal properties from given force constants (14 atoms): 4 s on 4 vCPUs (AMD EPYC).", "phonopy, phonon spectrum and thermal properties from given force constants (14 atoms): 31 s on 1 vCPU (Intel Xeon).", "phonopy, phonon density of states from given force constants (14 atoms): 9 s on 1 vCPU (Intel Xeon).", "phonopy, phonon dispersion from given force constants (14 atoms): 1 s on 1 vCPU (Intel Xeon).", "Together these used 9.0 vCPU-hours."]}}